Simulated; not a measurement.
{"formula": "Cr", "space_group": "Pm-3n", "property": "optical response and colour of a metal", "method": {"name": "r²SCAN", "program": "dft", "known_error": "In our tests on 21 metals, its reflectance near 633 nm missed the measured one by 4 percentage points in the median, but by 19 to 28 in copper, TiN and AuAl₂, and in an earlier test by 38 in VN."}, "notes": ["The spectrum is that of independent particles, without local fields or spin–orbit coupling. The free electrons' damping isn't calculated, but taken as 0.1 eV. The transitions between bands are smeared by 0.1 eV, and their lifetimes, which would smooth peaks and dips, are left out.", "A reflectance is a flat surface's at normal incidence, and the colour is that of its mirror reflection in daylight. They and ε are means over polarisations. The film is free-standing and has that mean ε, and the sunlight is AM1.5G. The sphere is far smaller than the wavelength, and a value for a range is a mean over photon energy.", "The lowest plasmon is taken as the first energy at which ε₁ rises through zero with an ε₂ under 2, or under 5 if that zero is sharp. The strongest peak of energy loss can lie far higher. Over 8 eV ε₁ often grazes zero, so the plasmon can be many eV wide, and another zero could have counted. Its energy hasn't been tested against measurement.", "The remaining notes are on the crystal's structure and ground state.", "A real form can lie above another if it is made at high pressure or temperature. DFT can also misrank two forms, as r²SCAN puts rutile above anatase, and hcp Co above bcc."], "caution": "The crystal's structure or ground state is in some doubt; see the notes after the results.", "values": {"unscreened_plasma_energy_of_free_electrons_eV": 3.82, "lowest_plasmon_eV": 12.07, "interband_onset_eV": null, "reflectance_percent": {"450 nm": 61, "550 nm": 64, "633 nm": 67, "650 nm": 67}, "permittivity_at_633_nm": {"ε1": -6.0, "ε2": 43}, "interband_ε2": {"0.5 eV": 121, "0.75 eV": 113, "1 eV": 81, "1.25 eV": 64, "1.5 eV": 51, "2 eV": 41, "3 eV": 29, "5 eV": 7.0}, "plasmonic_quality_−ε1/ε2_at_633_nm": 0.14, "colour_CIELAB": {"L*": 84, "a*": 1, "b*": 3, "C*": 3}, "sunlight_absorbed_by_an_opaque_piece_percent": 31, "daylight_through_a_10_nm_film_percent": 11, "absorption_of_a_small_sphere_in_water_um2_per_um3": {"400 to 700 nm": 8.3, "700 to 1350 nm": 2.6}, "mean_interband_ε2_from_800_to_2500_nm": 85}, "structure": {"cell": {"a": 4.509}, "sites": [["Cr", "2a", 0, 0, 0], ["Cr", "6c", 0.25, 0, 0.5]], "relaxed_in": "r²SCAN", "starting_structure": "a calculated one from the Materials Project"}, "ground_state": {"method": "r²SCAN", "program": "dft", "energy_above_hull_meV_per_atom": 355, "magnetic_order": "none"}, "notes_on_the_results": {"notes": ["The mean ε₁ first rises through zero at 0.44 eV, but with an ε₂ of 140 that is too damped to count as a plasmon. The lowest zero that is sharp, or has little loss, is the plasmon at 12.07 eV.", "Up to 8 eV, the mean ε₂ of the transitions between bands has local peaks of 37 at 3.7 eV and 5.9 at 7.2 eV. It is already over 1 at 0.3 eV, the lowest energy that is looked at, so no onset is given. A clear window, in which it stays under 1 just above the plasmon, is looked for only where the plasmon lies under 5 eV.", "Between 0.5 and 5 eV, a small sphere of it in water absorbs with its most prominent peak at 3.24 eV, where its cross-section for each volume is 14 μm² per μm³ and ε is −2.5 + 24i. By 5 eV that cross-section has risen further, to 32. The sphere's plasmon needs ε₁ near −3.5 and a small ε₂.", "The remaining notes are on the crystal's structure and ground state.", "Another structure of this formula, a measured one (COD 5000220) in space group Im-3m, lies 355 meV per atom below the crystal."]}, "run_times": {"this_property": ["r²SCAN single point with independent-particle optics (8 atoms, 686 k-points, 71 empty bands): 5.0 min on 4 vCPUs (AMD EPYC)."]}}